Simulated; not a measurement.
{"formula": "Sr3AgO4", "space_group": "P4/mmm", "property": "relaxed structure and formation energy", "method": {"name": "r²SCAN", "program": "our DFT code", "known_error": "On oxides and halides in our tests, it missed measured formation enthalpies by 0.07 eV per atom and volumes by 1% on average. Its competing phases and elements may have used any of our builds. Put on one zero, their energies agreed within 0.13 meV per atom in nine of ten, but about one magnetic run in fifty ended in another state."}, "notes": ["A learned potential took the relaxation's first steps, and DFT finished it. No distortion of lower symmetry was looked for, except any that an order of spins or orbitals brings, so the crystal may be unstable against one.", "The hull is built from a list of measured and predicted phases of these elements, in the same method. Most of those were relaxed by a learned potential and then loosely by DFT, which in a few left the potential's cell as it was.", "In our tests the cohesive energies of 22 transition metals missed by 0.4 eV per atom on average, and a compound carries its elements' errors in proportion.", "The states at the Fermi level are averaged over about 0.1 eV.", "A label such as Sr1 counts that element's sites, in the structure's order.", "The formation energy is relative to fcc Ag, fcc Sr (ferromagnetic in r²SCAN, unlike the real metal; the moments lower that metal by about 8 meV per Sr atom) and O₂ molecules.", "Our list of phases has no other structure of this formula, so none was compared.", "Without a U, r²SCAN can turn an insulating oxide or halide with moments into a metal.", "r²SCAN can give a metal moments that are too large, or that the real one lacks, and can choose the wrong order."], "caution": "Some of these results are doubtful; see the notes after them.", "structure": {"cell": {"a": 3.603, "c": 9.933}, "sites": [["Ag", "1a", 0, 0, 0], ["Sr", "1b", 0, 0, 0.5], ["Sr", "2h", 0.5, 0.5, 0.2355], ["O", "1c", 0.5, 0.5, 0], ["O", "1d", 0.5, 0.5, 0.5], ["O", "2g", 0, 0, 0.238]], "relaxed_in": "r²SCAN", "before_relaxation": {"source": "a calculated one from the Alexandria database", "space_group": "P4/mmm", "cell": {"a": 3.639, "c": 10.053}, "sites": [["Ag", "1a", 0, 0, 0], ["Sr", "1b", 0, 0, 0.5], ["Sr", "2h", 0.5, 0.5, 0.2358], ["O", "1c", 0.5, 0.5, 0], ["O", "1d", 0.5, 0.5, 0.5], ["O", "2g", 0, 0, 0.2404]]}}, "values": {"formation_energy_eV_per_atom": -2.229, "energy_above_hull_meV_per_atom": 98, "cohesive_energy_eV_per_atom": 4.68, "band_gap_eV": 0.0, "states_at_fermi_level_per_eV_per_atom": 0.1, "unenhanced_sommerfeld_coefficient_mJ_per_K2_per_mol_of_atoms": 0.24, "density_g_per_cm3": 5.6, "volume_Å3_per_atom": 16.12, "magnetic_order": "antiferromagnetic", "kind_of_order_is_decided_in_this_method": false, "net_moment_μB_per_formula_unit": 0.0, "dimensions_of_bonding": 3, "is_polar": false, "nearest_neighbours_Å": {"Sr–O": 2.34, "Ag–O": 2.36}, "neighbours": {"Ag": "6 O (2 at 2.36 and 4 at 2.55 Å) [AgO₆ octahedron]", "Sr1": "6 O (4 at 2.55 and 2 at 2.60 Å) [SrO₆ octahedron]", "Sr2": "6 O (1 at 2.34, 4 at 2.55 and 1 at 2.63 Å) [SrO₆ octahedron, uneven bonds]", "O1": "2 Sr at 2.34 Å and 4 Ag at 2.55 Å", "O2": "6 Sr (4 at 2.55 and 2 at 2.63 Å)", "O3": "1 Ag at 2.36 Å and 5 Sr (4 at 2.55 and 1 at 2.60 Å)"}, "shortest_distances_of_other_pairs_Å": {"Ag–Sr": 3.46, "Ag–Ag": 3.6, "Sr–Sr": 3.6}, "lowest_mixture_of_other_formulas": [{"formula": "Sr2AgO3", "space_group": "Immm", "share_of_atoms": 0.75, "formation_energy_eV_per_atom": -2.111, "structure_is_by_analogy": true}, {"formula": "SrO", "space_group": "Fm-3m", "share_of_atoms": 0.25, "formation_energy_eV_per_atom": -2.976, "structure_is_from": "the Materials Project"}], "energy_above_that_mixture_meV_per_atom": 98}, "repeats": [{"of": "relaxation and ground state", "report": ["VASP relaxed Sr₃AgO₄ again in r²SCAN, from our DFT code's structure but with its own starting spins, with VASP's own PAW files and energies of the elements. Our DFT code's values are in brackets.", "It has space group P4/mmm, with a = 3.600 Å (3.603 Å), c = 9.944 Å (9.933 Å), and no atom shifted by more than 0.004 Å within the cell.", "Formation energy: −2.239 eV per atom (−2.229).", "Volume: 16.11 Å³ per atom (16.12).", "Gap: 0.00 eV (0.00).", "Net moment: 0.00 μB per formula unit (0.00).", "Largest site moment: 0.43 μB (0.43).", "Magnetism: undecided, since the lowest states are too close to rank with confidence. One has a net moment of 1.0 μB per formula unit, and the results here are for another, which is antiferromagnetic, with no net moment. Spins are parallel out to 8.05 Å, and opposed in all of the Ag–Ag pairs at 9.94 Å and in none at 10.18 Å. The spins form alternating (001) layers, 9.9 Å apart. The pairs that O bridges at over 140° are Ag–O–Ag at 5.09 Å (180°), all parallel. The moments within atomic spheres, whose radii are about 0.4 of each atom's shortest bond and so grow with it, are Ag ±0.32, O1 ±0.43, O3 ±0.15 μB.", "This is the lowest state found from nine collinear starts. On the structure relaxed from parallel spins, rougher runs with fewer k-points give the states these energies in meV per Ag, by the share of Ag–Ag pairs that are opposed: this order (none at 3.60 Å, none at 5.09 Å and all at 9.94 Å), −3.3; none at 3.60 Å, none at 5.09 Å and half at 9.94 Å, −1.9; parallel, 0; all at 3.60 Å, none at 5.09 Å and all at 9.94 Å, +34; half at 3.60 Å, all at 5.09 Å and all at 9.94 Å (0.2 μB on Ag), +92. With the full k-points, and relaxed only where that promised a gain, this state lies 4.9 meV per Ag below parallel spins. Relaxing this order promised next to no gain, so its structure is the one to which the parallel start relaxed. The list leaves out further states, from +37 up.", "The Ag ions lie on a symmetry axis with their d level partly filled, and no run started from a Jahn–Teller distortion that alternates from ion to ion. So r²SCAN could have missed a gap that needs such a distortion, or an order of the orbitals or charges."], "run_times": {"this_calculation": ["The learned potential PET-OMat, finite-difference Hessian to precondition DFT's relaxation, 2 runs (8 atoms): 12 to 13 s each on 4 vCPUs (AMD EPYC)."]}}], "notes_on_the_results": {"notes": ["Through its 6 O, Ag shares edges with 4 Ag and 8 Sr, and corners with 4 Ag (Ag–O–Ag 180°) and 2 Sr. Through its 6 O, Sr1 shares edges with 12 Sr, and corners with 2 Ag and 4 Sr (Sr–O–Sr 180°). Through its 6 O, Sr2 shares edges with 4 Ag and 8 Sr, and corners with 6 Sr (Sr–O–Sr 179 to 180°).", "The magnetic order is undecided, since the lowest states are too close to rank with confidence.", "Its largest moments lie on anions, and r²SCAN could have missed a gap that needs a distortion, or an order of the orbitals or charges.", "Its electrons could fill whole bands, but these overlap the next by at least 1.30 eV."]}, "run_times": {"relaxation_and_ground_state": ["The learned potential PET-MAD, first guess at the structure, which DFT may not use (8 atoms): 14 s on 4 vCPUs (AMD EPYC).", "Our DFT code, r²SCAN single point, 11 runs: from 6 s (8 atoms, 100 k-points, spin-polarised) to 23 s (8 atoms, 784 k-points, spin-polarised) on 4 vCPUs (AMD EPYC), summing to 2.1 min.", "Our DFT code, r²SCAN single point, 5 runs (spin-polarised): from 8 s (16 atoms, 128 k-points, light settings) to 19 s (32 atoms, 64 k-points, light settings) on 16 vCPUs (AMD EPYC), summing to 66 s.", "Our DFT code, r²SCAN relaxation, 2 runs (8 atoms, spin-polarised): 8 s (288 k-points, 6 steps) and 13 s (784 k-points, 4 steps) on 16 vCPUs (AMD EPYC).", "Our DFT code, r²SCAN single point with band energies (16 atoms, 392 k-points, bands at 100 k-points, spin-polarised): 27 s on 16 vCPUs (AMD EPYC).", "Together these used 40 vCPU-minutes."]}}